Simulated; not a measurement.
{"formula": "SrGa2O4", "space_group": "P2_1/c", "property": "relaxed structure and ground state", "method": {"name": "RPBE", "program": "dft", "in_general": "The crystal is relaxed with density functional theory in a plane-wave PAW code, using RPBE, a GGA functional, with spin. DFT starts from a learned potential's guess (PET-MAD or PET-OMat) where that lies near the starting structure, and from the starting structure too where the guess goes far. A few collinear magnetic orders are tried wherever a moment survives, and the relaxation keeps the starting symmetry unless such an order lowers it. All this is at 0 K, for perfectly ordered crystals, without zero-point energy, spin–orbit coupling, a Hubbard U or long-range dispersion forces."}, "values": {"volume_Å3_per_atom": 15.49, "density_g_per_cm3": 4.46, "formation_energy_eV_per_atom": -2.084, "band_gap_eV": 3.07, "least_direct_gap_eV": 3.07, "magnetic_order": "none"}, "structure": {"cell": {"a": 8.613, "b": 9.23, "c": 10.941, "beta": 94.14}, "sites": [["Sr", "4e", -0.0016, 0.2163, 0.3704], ["Sr", "4e", 0.4674, 0.743, 0.1463], ["Ga", "4e", 0.1792, 0.0603, 0.1388], ["Ga", "4e", 0.2186, 0.563, 0.3691], ["Ga", "4e", 0.2955, 0.1058, 0.6186], ["Ga", "4e", 0.3059, 0.5953, 0.8882], ["O", "4e", 0.0181, 0.0084, 0.8221], ["O", "4e", 0.1547, 0.2462, 0.0726], ["O", "4e", 0.2201, 0.5667, 0.0404], ["O", "4e", 0.2302, 0.7469, 0.2923], ["O", "4e", 0.2611, 0.581, 0.5386], ["O", "4e", 0.2857, 0.0772, 0.2964], ["O", "4e", 0.3445, 0.0639, 0.7859], ["O", "4e", 0.49, 0.1605, 0.5668]], "relaxed_in": "RPBE", "starting_structure": "a calculated one from the Materials Project", "before_relaxation": {"space_group": "P2_1/c", "cell": {"a": 8.396, "b": 9.012, "c": 10.71, "beta": 94}, "sites": [["Sr", "4e", 0.0044, 0.2119, 0.3685], ["Sr", "4e", 0.4641, 0.7375, 0.1508], ["Ga", "4e", 0.1777, 0.056, 0.1397], ["Ga", "4e", 0.2207, 0.5647, 0.3697], ["Ga", "4e", 0.2938, 0.1075, 0.6202], ["Ga", "4e", 0.3044, 0.5945, 0.8899], ["O", "4e", 0.0214, 0.0114, 0.8202], ["O", "4e", 0.1514, 0.244, 0.0754], ["O", "4e", 0.2165, 0.5652, 0.0418], ["O", "4e", 0.2265, 0.7496, 0.2922], ["O", "4e", 0.2607, 0.5858, 0.5396], ["O", "4e", 0.2828, 0.0796, 0.2981], ["O", "4e", 0.3519, 0.0588, 0.7857], ["O", "4e", 0.49, 0.1609, 0.5663]]}}, "notes_on_the_results": {"notes": ["Relaxed SrGa₂O₄: space group P2_1/c, 56 atoms in the primitive cell, 15.49 Å³ per atom, 4.46 g/cm³", "Neighbours: Sr1 has 7 O (4 at 2.53 to 2.60 and 3 at 2.95 to 3.13 Å) [2 more O at 3.62 to 3.66 Å]. Sr2 has 7 O (6 at 2.49 to 2.86 and 1 at 3.26 Å) [1 more O at 3.42 Å]. Ga1, Ga2, Ga3 and Ga4 have 4 O at 1.87 to 1.90 Å [GaO₄ tetrahedron, angles 100 to 120°]. O1, O5 and O8 have 2 Ga at 1.87 to 1.89 Å (118 to 132° apart) and 2 Sr (1 at 2.50 to 2.62 and 1 at 2.95 to 3.26 Å). O2 and O7 have 2 Ga at 1.87 to 1.89 Å (120 to 121° apart) and 1 Sr at 2.49 to 2.53 Å. O3, O4 and O6 have 2 Ga at 1.88 to 1.90 Å (112 to 118° apart) and 2 Sr at 2.57 to 2.95 Å. The shortest Ga–Ga distance is 3.14 Å and Sr–Ga 3.35 Å.", "Formation energy: −2.084 eV per atom, from fcc Sr (space group Fm-3m, ferromagnetic in RPBE, unlike the real metal), α-Ga (space group Cmce) and O₂ molecules.", "Magnetism: no moments survive from a start with parallel spins.", "Band gap (RPBE): 3.07 eV, direct, at Γ. The valence bands are as high at a point near k = (0, 0.21, 0), to within 0.01 eV. Here k is in the reciprocal axes of the conventional cell."]}, "run_times": {"this_calculation": ["The learned potential PET-MAD, first guess at the structure, which DFT may not use (56 atoms): 24 s on 4 vCPUs (Intel Xeon).", "RPBE single point, 2 runs (56 atoms): 19 s (54 k-points) and 24 s (12 k-points, spin-polarised) on 16 vCPUs (AMD EPYC).", "RPBE relaxation (56 atoms, 12 k-points, 6 steps): 16 s on 16 vCPUs (AMD EPYC).", "RPBE single point with band energies, 2 runs (56 atoms, 12 k-points): 14 s (bands at 14 k-points) and 45 s (bands at 59 k-points) on 16 vCPUs (AMD EPYC).", "Together these used 33 vCPU-minutes."]}}